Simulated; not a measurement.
{"formula": "CePtGa3", "space_group": "I4mm", "property": "plasma frequency and Fermi velocity", "method": {"name": "r²SCAN", "program": "The DFT code and BoltzTraP2 26.3.1", "known_error": "In our tests on 28 metals, its plasma frequencies missed the measured ones by 13% in the median and were mostly too high, most of all in the magnets Fe and FeSn, at 1.7 and 2.6 times the measured."}, "notes": ["BoltzTraP2 interpolated the bands from 765 irreducible k-points. The sums over the Fermi surface are at 300 K, without spin–orbit coupling, averaged over magnetic domains. The plasma frequency is Drude's, unscreened. All electrons are taken to have one mean free path λ, which isn't calculated. Correlations that make electrons heavier are left out.", "These are the figures of the magnetic order that is given, and can change much with that order.", "Where Ce's 4f states lie at the Fermi level, their correlation can make the real velocity and plasma frequency far lower.", "The remaining notes are on the crystal's structure and ground state.", "r²SCAN leaves the 4f electron of trivalent Ce at the Fermi level, which can make an insulator a metal. A partly filled 4f shell has several states in r²SCAN, and a calculation can end in one that is up to 0.1 eV per atom above the lowest.", "r²SCAN can give a metal moments that are too large, or that the real one lacks, and can choose the wrong order."], "caution": "The crystal's structure or ground state is in some doubt; see the notes after the results.", "structure": {"cell": {"a": 4.323, "c": 10.498}, "sites": [["Ce", "2a", 0, 0, 0], ["Pt", "2a", 0, 0, 0.3575], ["Ga", "2a", 0, 0, 0.5901], ["Ga", "4b", 0, 0.5, 0.2391]], "relaxed_in": "r²SCAN", "starting_structure": "a calculated one from the Open Quantum Materials Database"}, "values": {"plasma_frequency_eV": 3.29, "rms_fermi_velocity_1e5_m_per_s": 3.61, "resistivity_times_mean_free_path_1e-16_ohm_m2": 17.7, "lowest_plasma_frequency_eV": 2.84, "highest_plasma_frequency_eV": 3.5, "resistivity_times_mean_free_path_along_best_axis_1e-16_ohm_m2": 16.2, "resistivity_times_mean_free_path_along_worst_axis_1e-16_ohm_m2": 21.5}, "ground_state": {"method": "r²SCAN", "program": "dft", "energy_above_hull_meV_per_atom": 6, "magnetic_order": "antiferromagnetic", "kind_of_order_is_decided_in_this_method": false}, "notes_on_the_results": {"notes": ["The plasma frequency is 3.50 eV in the ab plane and 2.84 along c, with a root mean square of 3.29. On their own k-mesh, these sums have 0.63 states per eV and atom at the Fermi level.", "The resistivity times λ is 16.2 × 10⁻¹⁶ Ω m² in the ab plane and 21.5 along c, with a harmonic mean of 17.7.", "The remaining notes are on the crystal's structure and ground state.", "The crystal lies 6 meV per atom above another structure of this formula, one built by analogy in space group Cmcm.", "The magnetic order is undecided, since the lowest states are too close to rank with confidence."]}, "run_times": {"this_property": ["r²SCAN single point with band energies, 5 runs (10 atoms, 480 k-points, spin-polarised): from 2.3 min (bands at 125 k-points) to 4.0 min (bands at 765 k-points) on 16 vCPUs (AMD EPYC), summing to 15 min.", "BoltzTraP2, band interpolation and Boltzmann transport, 3 runs (10 atoms, 14 bands): from 5 s (125 irreducible k-points) to 7 s (765 irreducible k-points) on 4 vCPUs (AMD EPYC), summing to 18 s.", "Together these used 4.1 vCPU-hours."]}}